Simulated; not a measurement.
{"formula": "Na2TiS3", "space_group": "C2/m", "property": "spin–orbit splittings at the band edges", "method": {"name": "r²SCAN with spin–orbit coupling", "program": "dft", "known_error": "In our tests on 11 semiconductors with no atom heavier than tellurium, r²SCAN's split-off energies were typically 5% under the measured ones (in Carrier and Wei, arXiv:cond-mat/0403409), while its gaps are usually too narrow, and its spin splittings have had only one test against measurement (Sakano et al., arXiv:1205.3005)."}, "notes": ["The bands, and so the gap, were made self-consistent with spin–orbit coupling, with no atom moved.", "The crystal has an inversion, which with time reversal keeps every level twofold, so no band's spins are split.", "Coordinates of k are in the reciprocal axes of the conventional cell.", "The remaining notes are on the crystal's structure and ground state.", "The gap in r²SCAN is typically 20 to 30% too narrow, by our tests."], "caution": "The crystal's structure or ground state is in some doubt; see the notes after the results.", "structure": {"cell": {"a": 6.432, "b": 11.173, "c": 6.864, "beta": 108.69}, "sites": [["Na", "2a", 0, 0, 0], ["Na", "2d", 0, 0.5, 0.5], ["Na", "4g", 0, 0.3452, 0], ["Ti", "4h", 0, 0.1695, 0.5], ["S", "4i", 0.2012, 0, 0.7113], ["S", "8j", 0.2421, 0.1858, 0.2865]], "relaxed_in": "r²SCAN", "starting_structure": "a calculated one from the Alexandria database"}, "values": {"r²SCAN_gap_without_the_coupling_eV": 1.35, "r²SCAN_gap_with_the_coupling_eV": 1.34, "valence_top_at": "Γ", "conduction_bottom_at": "near k = (0.46, 0.4, −0.23)", "valence_spin_splitting_meV": 0, "valence_spin_splitting_coefficient_α_eV_Å": 0, "conduction_spin_splitting_meV": 0, "conduction_spin_splitting_coefficient_α_eV_Å": 0}, "ground_state": {"method": "r²SCAN", "program": "dft", "energy_above_hull_meV_per_atom": 0, "magnetic_order": "none"}, "notes_on_the_results": {"notes": ["Without the coupling, the valence edge at Γ has three levels within 282 meV. With it, the second pair of levels there lies 100 meV lower than the first, and the third 301 meV lower. The closest fit to one threefold level has a split-off energy of 89 meV. That doesn't count as a value, since unrelated levels can fit an energy so far under their spread by chance.", "Without the coupling, the conduction edge isn't a threefold level that lies clear of the other bands, so it gets no split-off energy.", "The remaining notes are on the crystal's structure and ground state.", "Learned potentials relaxed some other structures of this formula and put them higher, and DFT didn't calculate them, so one may still be lower."]}, "run_times": {"this_property": ["r²SCAN+SOC single point with band energies (12 atoms, 36 k-points, with a search for the band edges over many further k-points): 8 s on 16 vCPUs (AMD EPYC)."]}}